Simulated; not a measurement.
{"formula": "YbP", "space_group": "Fm-3m", "property": "relaxed structure and ground state", "method": {"name": "revPBE+D3", "program": "dft", "in_general": "The crystal is relaxed with density functional theory in a plane-wave PAW code, using revPBE+D3, with spin. That is revPBE, a GGA functional, with the D3(BJ) correction for dispersion forces. DFT starts from a learned potential's guess (PET-MAD or PET-OMat) where that lies near the starting structure, and from the starting structure too where the guess goes far. A few collinear magnetic orders are tried wherever a moment survives, and the relaxation keeps the starting symmetry unless such an order lowers it. All this is at 0 K, for perfectly ordered crystals, without zero-point energy, spin–orbit coupling or a Hubbard U."}, "notes": ["Yb's 4f electrons are in the valence. Functionals often place such levels poorly, and we haven't tested revPBE+D3 on them."], "values": {"volume_Å3_per_atom": 20.75, "density_g_per_cm3": 8.16, "formation_energy_eV_per_atom": -1.272, "band_gap_eV": 0.0, "magnetic_order": "none"}, "structure": {"cell": {"a": 5.496}, "sites": [["Yb", "4a", 0, 0, 0], ["P", "4b", 0.5, 0.5, 0.5]], "relaxed_in": "revPBE+D3", "starting_structure": "a calculated one from the Materials Project", "before_relaxation": {"space_group": "Fm-3m", "cell": {"a": 5.8}, "sites": [["Yb", "4a", 0, 0, 0], ["P", "4b", 0.5, 0.5, 0.5]]}}, "notes_on_the_results": {"notes": ["Relaxed YbP: space group Fm-3m, 2 atoms in the primitive cell, 20.75 Å³ per atom, 8.16 g/cm³", "Neighbours: Yb has 6 P at 2.75 Å [YbP₆ octahedron]. P has 6 Yb at 2.75 Å. The shortest Yb–Yb distance is 3.89 Å.", "Formation energy: −1.272 eV per atom, from fcc Yb (space group Fm-3m) and black P (space group Cmce; measured enthalpies usually start from red P or else from white P, which lies higher).", "Magnetism: no moments. No lower state came from starting with parallel or opposed spins.", "Band gap (revPBE+D3): none, so it is a metal. The density of states at the Fermi level, averaged over about 0.1 eV, is 1.50 per eV per atom."]}, "run_times": {"this_calculation": ["revPBE+D3 single point, 8 runs: from 1 s (2 atoms, 11×11×11 k-mesh, light settings) to 22 s (4 atoms, 864 k-points, spin-polarised, light settings) on 4 vCPUs (AMD EPYC), summing to 53 s.", "revPBE+D3 relaxation, 3 runs (2 atoms): from 6 s (17×17×17 k-mesh, 4 steps) to 7 s (13×13×13 k-mesh, 2 steps) on 4 vCPUs, summing to 20 s.", "revPBE+D3 single point with band energies (2 atoms, 1,024 k-points, bands at 177 k-points): 2 s on 4 vCPUs (AMD EPYC).", "s-dftd3, D3 dispersion energies at several volumes (2 atoms): 1 s on 4 vCPUs (Intel Xeon).", "Together these used 5.1 vCPU-minutes."]}}